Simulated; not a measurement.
{"formula": "NbRu3Ge2", "space_group": "P4/mmm", "property": "relaxed structure and formation energy", "method": {"name": "r²SCAN", "program": "dft", "known_error": "On alloys and other crystals with few anions or none in our tests, it missed measured formation enthalpies by 0.05 eV per atom and volumes by 1.5% on average. Its competing phases and elements may have used any of our builds. Put on one zero, their energies agreed within 0.13 meV per atom in nine of ten, but about one magnetic run in fifty ended in another state."}, "notes": ["A learned potential took the relaxation's first steps, and DFT finished it. No distortion of lower symmetry was looked for, except any that an order of spins or orbitals brings, so the crystal may be unstable against one.", "The hull is built from a list of measured and predicted phases of these elements, in the same method. Most of those were relaxed by a learned potential and then loosely by DFT, which in a few left the potential's cell as it was.", "In our tests the cohesive energies of 22 transition metals missed by 0.4 eV per atom on average, and a compound carries its elements' errors in proportion.", "The states at the Fermi level are averaged over about 0.1 eV.", "A label such as Ru1 counts that element's sites, in the structure's order.", "The formation energy is relative to bcc Nb, hcp Ru and diamond Ge.", "Our list of phases has no other structure of this formula, so none was compared."], "values": {"formation_energy_eV_per_atom": -0.252, "energy_above_hull_meV_per_atom": 113, "cohesive_energy_eV_per_atom": 5.77, "band_gap_eV": 0.0, "states_at_fermi_level_per_eV_per_atom": 0.56, "unenhanced_sommerfeld_coefficient_mJ_per_K2_per_mol_of_atoms": 1.33, "density_g_per_cm3": 10.48, "volume_Å3_per_atom": 14.29, "magnetic_order": "none", "list_of_orders": [{"order": "parallel spins", "energy_meV_per_magnetic_atom": -1.8}, {"order": "no moments", "energy_meV_per_magnetic_atom": 0}], "dimensions_of_bonding": 3, "is_polar": false, "nearest_neighbours_Å": {"Ru–Ge": 2.57, "Nb–Ru": 2.77}, "neighbours": {"Nb": "8 Ru at 2.77 Å and 4 Nb at 3.01 Å", "Ru1": "8 Ge at 2.62 Å and 6 Ru (2 at 2.97 and 4 at 3.01 Å)", "Ru2": "4 Ge at 2.57 Å, 4 Nb at 2.77 Å and 5 Ru (1 at 2.97 and 4 at 3.01 Å)", "Ge": "8 Ru (4 at 2.57 and 4 at 2.62 Å) and 5 Ge (4 at 3.01 and 1 at 3.07 Å)"}, "shortest_distances_of_other_pairs_Å": {"Nb–Ge": 3.2}, "lowest_mixture_of_other_formulas": [{"formula": "Nb2Ru5Ge", "space_group": "Pbam", "share_of_atoms": 0.417, "formation_energy_eV_per_atom": -0.347, "structure_is_from": "Alexandria"}, {"formula": "Ru2Ge3", "space_group": "Pbcn", "share_of_atoms": 0.365, "formation_energy_eV_per_atom": -0.326, "structure_is_from": "the Materials Project"}, {"formula": "Nb2Ru3Ge2", "space_group": "R3m", "share_of_atoms": 0.219, "formation_energy_eV_per_atom": -0.464, "structure_is_from": "OQMD"}], "energy_above_that_mixture_meV_per_atom": 113}, "structure": {"cell": {"a": 3.009, "c": 9.468}, "sites": [["Nb", "1a", 0, 0, 0], ["Ru", "1d", 0.5, 0.5, 0.5], ["Ru", "2h", 0.5, 0.5, 0.1865], ["Ge", "2g", 0, 0, 0.3381]], "relaxed_in": "r²SCAN", "before_relaxation": {"source": "a calculated one from the Alexandria database", "space_group": "P4/mmm", "cell": {"a": 3.035, "c": 9.564}, "sites": [["Nb", "1a", 0, 0, 0], ["Ru", "1d", 0.5, 0.5, 0.5], ["Ru", "2h", 0.5, 0.5, 0.1864], ["Ge", "2g", 0, 0, 0.3387]]}}, "notes_on_the_results": {"notes": ["This is the lowest state found from seven collinear starts. The list's distances and energies, per Nb, are from rougher runs with fewer k-points, on the structure relaxed from parallel spins. With the two compared states relaxed and with the full k-points, the lowest of them loses its moments."]}, "run_times": {"relaxation_and_ground_state": ["The learned potential PET-MAD, first guess at the structure, which DFT may not use (6 atoms): 13 s on 4 vCPUs (AMD EPYC).", "r²SCAN single point, 14 runs: from 8 s (6 atoms, 392 k-points, light settings) to 47 s (12 atoms, 192 k-points, spin-polarised, light settings) on 4 vCPUs (Intel Xeon), summing to 5.5 min.", "r²SCAN relaxation, 2 runs (6 atoms, 432 k-points, spin-polarised, 7 steps): 13 to 18 s each on 16 vCPUs (Intel Xeon).", "r²SCAN single point with band energies (6 atoms, 486 k-points, bands at 247 k-points): 27 s on 4 vCPUs (Intel Xeon).", "Together these used 33 vCPU-minutes."]}}